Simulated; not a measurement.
{"formula": "Zn3GeTe2F6", "space_group": "C2", "property": "Bader charges", "method": {"name": "r²SCAN, with Bader's analysis of the density", "program": "our DFT code", "known_error": "In our tests on over 100 crystals, our DFT code's and VASP's mean charges of an element differed by 0.01 e in the median, and by about 0.3 e at most, in perchlorates, where our DFT code's match a calculation with all the electrons."}, "notes": ["Sites are numbered by element in the order of the structure's list, and are given only where an element's atoms differ by 0.05 e or more.", "A Bader charge is not an oxidation state: in a salt it's usually smaller, and in an alloy it also counts how the atoms share the space.", "Our own script averages the atoms' charges, and gives any maximum of the density on a bond between two like atoms of a non-metal or metalloid to those atoms.", "The values leave out spin–orbit coupling.", "The remaining notes are on the crystal's structure and ground state.", "The gap of a halide in r²SCAN is typically 25 to 35% too narrow, by our tests.", "With spin–orbit coupling a gap in r²SCAN is usually too narrow, so it needn't be nearer the real one than the gap without."], "values": {"mean_charges_e": {"Zn": 0.91, "Ge": 2.8, "Te": -0.48, "F": -0.76}, "charges_of_unlike_sites_e": {"Zn1": 0.99, "Zn2": 0.87}, "mean_basin_volumes_Å3": {"Zn": 14.5, "Ge": 5.5, "Te": 37.1, "F": 13.5}}, "structure": {"cell": {"a": 12.852, "b": 7.032, "c": 4.533, "beta": 94.61}, "sites": [["Zn", "2a", 0, 0, 0], ["Zn", "4c", 0.2107, 0.3165, 0.7408], ["Ge", "2b", 0, 0.6191, 0.5], ["Te", "4c", 0.1774, 0.1258, 0.2256], ["F", "4c", 0.0609, 0.8078, 0.7347], ["F", "4c", 0.0611, 0.4366, 0.7352], ["F", "4c", 0.1108, 0.6253, 0.2918]], "relaxed_in": "r²SCAN", "starting_structure": "a calculated one from the Alexandria database"}, "ground_state": {"method": "r²SCAN", "program": "our DFT code", "energy_above_hull_meV_per_atom": 44, "magnetic_order": "none"}, "run_times": {"this_property": ["Our DFT code, r²SCAN single point with Bader charges (12 atoms, 192 k-points): 37 s on 4 vCPUs (AMD EPYC)."]}}